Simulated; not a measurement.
{"formula": "ZrRu5Ga4", "space_group": "P4/mmm", "property": "optical response and colour of a metal", "method": {"name": "r²SCAN", "program": "dft", "known_error": "In our tests on 21 metals, its reflectance near 633 nm missed the measured one by 4 percentage points in the median, but by 19 to 28 in copper, TiN and AuAl₂, and in an earlier test by 38 in VN."}, "notes": ["The spectrum is that of independent particles, without local fields or spin–orbit coupling. The free electrons' damping isn't calculated, but taken as 0.1 eV. The transitions between bands are smeared by 0.1 eV, and their lifetimes, which would smooth peaks and dips, are left out.", "A reflectance is a flat surface's at normal incidence, and the colour is that of its mirror reflection in daylight. They and ε are means over polarisations. The film is free-standing and has that mean ε, and the sunlight is AM1.5G. The sphere is far smaller than the wavelength, and a value for a range is a mean over photon energy. The dip is the lowest clear local minimum from 390 to 750 nm, and its place is only rough.", "These are the figures of the magnetic order that is given, and can change much with that order. The plasma energy and colour can be far off if the moments are false.", "The lowest plasmon is taken as the first energy at which ε₁ rises through zero with an ε₂ under 2, or under 5 if that zero is sharp. The strongest peak of energy loss can lie far higher. Over 8 eV ε₁ often grazes zero, so the plasmon can be many eV wide, and another zero could have counted. Its energy hasn't been tested against measurement."], "caution": "The crystal's structure or ground state is in some doubt; see the notes after the results.", "values": {"unscreened_plasma_energy_of_free_electrons_eV": 5.49, "least_unscreened_plasma_energy_over_polarisations_eV": 4.06, "polarisation_of_plasmon_and_onset": "across c", "lowest_plasmon_eV": 20.3, "interband_onset_eV": null, "reflectance_percent": {"450 nm": 45, "550 nm": 45, "633 nm": 42, "650 nm": 40}, "permittivity_at_633_nm": {"ε1": 7.1, "ε2": 13}, "dip_in_reflectance": {"wavelength_nm": 720, "reflectance_percent": 37}, "interband_ε2": {"0.5 eV": 58, "0.75 eV": 25, "1 eV": 12, "1.25 eV": 8.7, "1.5 eV": 8.1, "2 eV": 14, "3 eV": 16, "5 eV": 8.9}, "colour_CIELAB": {"L*": 72, "a*": -2, "b*": -1, "C*": 2}, "sunlight_absorbed_by_an_opaque_piece_percent": 44, "daylight_through_a_10_nm_film_percent": 29, "width_of_hyperbolic_range_eV": 0.0, "absorption_of_a_small_sphere_in_water_um2_per_um3": {"400 to 700 nm": 13, "700 to 1350 nm": 9.7}, "mean_interband_ε2_from_800_to_2500_nm": 18}, "structure": {"cell": {"a": 3.089, "c": 14.969}, "sites": [["Zr", "1a", 0, 0, 0], ["Ru", "1d", 0.5, 0.5, 0.5], ["Ru", "2h", 0.5, 0.5, 0.1105], ["Ru", "2h", 0.5, 0.5, 0.3048], ["Ga", "2g", 0, 0, 0.2076], ["Ga", "2g", 0, 0, 0.402]], "relaxed_in": "r²SCAN", "starting_structure": "a calculated one from the Alexandria database"}, "ground_state": {"method": "r²SCAN", "program": "dft", "energy_above_hull_meV_per_atom": 73, "magnetic_order": "ferromagnetic", "kind_of_order_is_decided_in_this_method": false}, "notes_on_the_results": {"notes": ["The free electrons' plasma energy is 5.49 eV (6.1 across c and 4.1 along c). The plasmon is given for light polarised across c, where the crystal conducts best. That polarisation's ε₁ first rises through zero at 1.55 eV, but with an ε₂ of 9.1 that is too damped to count as a plasmon. The lowest zero that is sharp, or has little loss, is the plasmon at 20.30 eV.", "Up to 8 eV, the mean ε₂ of the transitions between bands has local peaks of 16 at 3.0 eV and 9.8 at 6.5 eV. For light polarised across c, the ε₂ of the transitions between bands is already over 1 at 0.3 eV, the lowest energy that is looked at, so no onset is given. A clear window, in which it stays under 1 just above the plasmon, is looked for only where the plasmon lies under 5 eV.", "At 633 nm, depending on the polarisation, it reflects 42% across c and 40% along c, a contrast of 3 points by the unrounded values.", "Between 0.5 and 5 eV, a small sphere of it in water absorbs with its most prominent peak at 1.53 eV, where its cross-section for each volume is 17 μm² per μm³ and ε is −4.7 + 8.8i for the polarisation that absorbs most. By 5 eV that cross-section has risen further, to 54. The sphere's plasmon needs ε₁ near −3.5 and a small ε₂.", "From 4.36 eV to 4.80 eV, ε₁ is negative for one polarisation and positive for another, and that is the widest of several such stretches. But to count as hyperbolic it has to be larger in size than ε₂ in both, and no such range is 0.05 eV wide. Within that stretch it comes nearest at 4.41 eV, where ε is −0.46 + 13i across c and 0.42 + 13i along c.", "The remaining notes are on the crystal's structure and ground state.", "The magnetic order is undecided, since the lowest states are too close to rank with confidence. DFT often gives a metal weak moments that the real one lacks, so this one's may not be real.", "The ground state leaves out spin–orbit coupling, which is strong on Ru, and can change or remove the moments, and with them the order and any gap."]}, "run_times": {"this_property": ["r²SCAN single point with independent-particle optics (10 atoms, 676 k-points, 338-point k-mesh for the optics, 149 bands, k·p interpolation between the k-points, spin-polarised): 45 s on 16 vCPUs (AMD EPYC)."]}}